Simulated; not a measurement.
{"formula": "C2H7N9O3", "space_group": "P-1", "property": "Bader charges", "method": {"name": "r²SCAN+rVV10, with Bader's analysis of the density", "program": "our DFT code", "known_error": "In our tests on over 100 crystals, our DFT code's and VASP's mean charges of an element differed by 0.01 e in the median, and by about 0.3 e at most, in perchlorates, where our DFT code's match a calculation with all the electrons."}, "notes": ["Sites are numbered by element in the order of the structure's list, and are given only where an element's atoms differ by 0.05 e or more.", "A Bader charge is not an oxidation state: in a salt it's usually smaller, and in an alloy it also counts how the atoms share the space.", "Our own script averages the atoms' charges, and gives any maximum of the density on a bond between two like atoms of a non-metal or metalloid to those atoms.", "The remaining notes are on the crystal's structure and ground state.", "In a crystal of molecules, the gap in r²SCAN+rVV10 was typically 35 to 45% narrower than by G₀W₀ in our tests."], "values": {"mean_charges_e": {"C": 1.1, "H": 0.58, "O": -0.88, "N": -0.4}, "charges_of_unlike_sites_e": {"H1": 0.63, "H2": 0.59, "H3": 0.63, "H4": 0.64, "H5": 0.51, "H6": 0.52, "H7": 0.52, "O1": -1.25, "O2": -0.63, "O3": -0.77, "N1": -0.87, "N2": -0.68, "N3": 0.27, "N4": -0.05, "N5": -0.07, "N6": -0.73, "N7": -0.1, "N8": -0.73, "N9": -0.63}, "mean_basin_volumes_Å3": {"C": 6.4, "H": 2.0, "O": 15.6, "N": 12.0}}, "structure": {"cell": {"a": 6.676, "b": 7.802, "c": 8.187, "alpha": 104.64, "beta": 102.14, "gamma": 110.72}, "sites": [["C", "2i", 0.2419, 0.0861, 0.4519], ["C", "2i", 0.2481, 0.2695, 0.5518], ["H", "2i", 0.0113, 0.3194, 0.0816], ["H", "2i", 0.2042, 0.4117, 0.3586], ["H", "2i", 0.215, 0.5182, 0.1413], ["H", "2i", 0.2702, 0.9457, 0.7312], ["H", "2i", 0.2902, 0.1324, 0.0719], ["H", "2i", 0.3085, 0.217, 0.8986], ["H", "2i", 0.4711, 0.8067, 0.9827], ["O", "2i", 0.1724, 0.3893, 0.1538], ["O", "2i", 0.2391, 0.7461, 0.1134], ["O", "2i", 0.2691, 0.9381, 0.8524], ["N", "2i", 0.232, 0.4097, 0.4912], ["N", "2i", 0.2302, 0.0275, 0.2802], ["N", "2i", 0.2388, 0.855, 0.2586], ["N", "2i", 0.248, 0.5562, 0.6284], ["N", "2i", 0.2521, 0.8073, 0.4031], ["N", "2i", 0.2546, 0.9554, 0.5275], ["N", "2i", 0.2728, 0.5053, 0.7671], ["N", "2i", 0.2735, 0.3275, 0.7251], ["N", "2i", 0.3545, 0.1341, 0.9683]], "relaxed_in": "r²SCAN+rVV10", "starting_structure": "a calculated one from the Materials Cloud three-dimensional crystals database, as copied in the data set Massive Atomic Diversity"}, "ground_state": {"method": "r²SCAN+rVV10", "program": "our DFT code", "energy_above_hull_meV_per_atom": 389, "magnetic_order": "none"}, "run_times": {"this_property": ["Our DFT code, r²SCAN+rVV10 single point with Bader charges (42 atoms, 120 k-points): 37 s on 16 vCPUs (Intel Xeon)."]}}